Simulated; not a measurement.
{"formula": "K2NaPuO5", "space_group": "Immm", "property": "magnetic ground state among collinear orders", "method": {"name": "r²SCAN", "program": "dft", "known_error": "On compounds of Ce, Yb and the actinides in our tests, it told rightly whether a magnet has a net moment or is an antiferromagnet in 29 of 41, and gave moments to 30 of 43 that have no magnetic order."}, "notes": ["The moments are spins alone, and a site's is that within a sphere whose radius is about 0.4 of its atom's shortest bond.", "A label such as O2 counts that element's sites, in the structure's order.", "The values with spin–orbit coupling rest on a further run, with no atom moved and the spins started along c. All the others leave it out.", "A partly filled 5f shell has several states in r²SCAN, and a calculation can end in one that is up to 0.1 eV per atom above the lowest, with another gap and another ranking of the magnetic orders.", "The moments on plutonium are the spins alone, without the orbital moment, which opposes the spin and is usually as large or larger. The real moments on plutonium, and their order, may be quite different, or they may vanish.", "r²SCAN puts the filled 5f levels of plutonium too high and the empty ones too low, so the real gap may be much wider than r²SCAN's, as it was by 1.5 to 2 eV in our tests of three dioxides.", "With spin–orbit coupling a gap in r²SCAN is usually too narrow, so it needn't be nearer the real one than the gap without."], "caution": "Some of these results are doubtful; see the notes after them.", "structure": {"cell": {"a": 4.256, "b": 5.862, "c": 12.452}, "sites": [["K", "4i", 0, 0, 0.2797], ["Na", "2b", 0, 0.5, 0.5], ["Pu", "2d", 0.5, 0, 0.5], ["O", "2c", 0.5, 0.5, 0], ["O", "8l", 0, 0.2693, 0.1105]], "relaxed_in": "r²SCAN", "starting_structure": "a calculated one from the Alexandria database"}, "values": {"magnetic_order": "antiferromagnetic", "kind_of_order_is_decided_in_this_method": true, "net_moment_μB_per_formula_unit": 0.0, "site_moments_μB": {"Pu": [1.08, -1.08], "O2": [0.06, -0.06]}, "with_spin_orbit": {"sizes_of_spin_moments_μB": {"Pu": 1.01}}, "without_it_on_the_same_k_points": {"sizes_of_spin_moments_μB": {"Pu": 1.08}}, "list_of_orders": [{"order": "the ground state's order (spins opposed in all of the Pu–Pu pairs at 4.26 Å, all at 5.86 Å, half at 7.20 Å and none at 7.24 Å)", "energy_meV_per_magnetic_atom": -9.6}, {"order": "spins opposed in all of the Pu–Pu pairs at 4.26 Å, none at 5.86 Å, half at 7.20 Å and all at 7.24 Å", "energy_meV_per_magnetic_atom": -9.5}, {"order": "spins opposed in none of the Pu–Pu pairs at 4.26 Å, all at 5.86 Å, half at 7.20 Å and all at 7.24 Å", "energy_meV_per_magnetic_atom": -0.1}, {"order": "parallel spins", "energy_meV_per_magnetic_atom": 0}]}, "ground_state": {"method": "r²SCAN", "program": "dft", "energy_above_hull_meV_per_atom": 68}, "notes_on_the_results": {"notes": ["By their coarse meshes of k-points, the list's energies can be several meV off.", "Spins are opposed in all of the Pu–Pu pairs at 4.26 Å and in all at 5.86 Å. The spins form alternating (110) layers, 3.4 Å apart. The pairs that O bridges at over 140° are Pu–O–Pu at 4.26 Å (180°), all opposed.", "This is the lowest state found from six collinear starts. The list's distances and energies, per Pu, are from rougher runs with fewer k-points, on the structure relaxed from parallel spins. With the full k-points, and relaxed only where that promised a gain, this state lies 9.6 meV per Pu below parallel spins. The list leaves out further states, from +0.1 up."]}}